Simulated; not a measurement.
{"formula": "ZnAuF6", "space_group": "P2_1/c", "property": "altermagnetism and spin splitting", "method": {"name": "r²SCAN", "program": "dft", "known_error": "Its classing of a given order agreed with a second analysis for all 137 antiferromagnets in our tests, so it is as sure as the calculated order and structure."}, "notes": ["These values belong to the calculated collinear order, which may well not be the real one, and another order would have others.", "The values leave out spin–orbit coupling.", "The remaining notes are on the crystal's structure and ground state.", "r²SCAN can choose the wrong magnetic order, or give one to a crystal that really has none."], "caution": "The crystal's structure or ground state is in some doubt; see the notes after the results.", "values": {"is_altermagnet": false, "largest_spin_moment_within_a_sphere_μB": 0.41, "best_other_order_less_best_altermagnet_meV_per_magnetic_atom": -3.2}, "structure": {"cell": {"a": 5.245, "b": 5.422, "c": 9.04, "beta": 123.32}, "sites": [["Zn", "2a", 0, 0, 0], ["Au", "2d", 0.5, 0, 0.5], ["F", "4e", 0.0963, 0.2009, 0.4319], ["F", "4e", 0.2749, 0.6915, 0.4404], ["F", "4e", 0.3783, 0.0433, 0.2552]], "relaxed_in": "r²SCAN", "starting_structure": "a calculated one from the Alexandria database"}, "ground_state": {"method": "r²SCAN", "program": "dft", "energy_above_hull_meV_per_atom": 55, "magnetic_order": "antiferromagnetic"}, "notes_on_the_results": {"notes": ["In the calculated order, spins are opposed in all of the Au–Au pairs at 5.24 Å and in half at 5.27 Å. The real crystal's pattern can be another.", "It isn't an altermagnet, since a translation takes one spin's atoms to the other's, which makes the two spins' bands the same at every k-point. Of the orders that were searched, the best altermagnet lies 3.2 meV per Au higher. That compares the best order of each sort on the structure and k-points of the search's rougher runs, and so leaves out what each gains by relaxing.", "The remaining notes are on the crystal's structure and ground state.", "Without a U, the gap in r²SCAN of a compound with moments on an open d shell can be several times too narrow."]}}